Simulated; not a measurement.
{"formula": "Ba3Sr4O7", "space_group": "Immm", "property": "point defect", "of": {"defect": "O vacancy", "site": ["O", "4j", 0.5, 0, 0.0735]}, "method": {"name": "DD-RSH-CAM supercell at one k-point, with the atoms held where r²SCAN left them after a search in PBEsol, and corrected for its size", "program": "VASP 6.6.1, with our DFT code for the band gap and the permittivities, and pydefect 0.10.1 for the correction", "known_error": "Seven anion vacancies' levels were 0.2 eV from measured ones on average."}, "notes": ["In our tests on nine oxides of Zn, Cd or main-group metals, DD-RSH-CAM's gap was always wider than the measured one, by 0.7 eV on average. So this gap may be too wide, and levels may lie nearer one edge or both than is given.", "The remaining notes are on the crystal's structure and ground state.", "The gap in r²SCAN is typically 20 to 30% too narrow, by our tests."], "caution": "Some of these results are doubtful; see the notes after them.", "values": {"host_band_gap_eV": 5.32, "stable_charges": [2, 1, 0], "further_charges_may_be_stable": true, "transition_levels": [{"charges": "+2/+1", "above_valence_band_eV": 3.23, "below_conduction_band_eV": 2.09}, {"charges": "+1/0", "above_valence_band_eV": 4.73, "below_conduction_band_eV": 0.59}]}, "structure": {"cell": {"a": 3.763, "b": 5.336, "c": 26.466}, "sites": [["Ba", "2a", 0, 0, 0], ["Ba", "4i", 0, 0, 0.1451], ["Sr", "4i", 0, 0, 0.2852], ["Sr", "4i", 0, 0, 0.4282], ["O", "2d", 0.5, 0, 0.5], ["O", "4j", 0.5, 0, 0.0735], ["O", "4j", 0.5, 0, 0.2221], ["O", "4j", 0.5, 0, 0.3597]], "relaxed_in": "r²SCAN", "starting_structure": "a calculated one from the Materials Project"}, "ground_state": {"method": "r²SCAN", "program": "our DFT code", "energy_above_hull_meV_per_atom": 36, "magnetic_order": "none"}, "notes_on_the_results": {"notes": ["Charges from +2 to 0 were calculated, in a supercell of 84 atoms whose images lie 11.3 Å apart. There, at one mean-value k-point, away from Γ, VASP relaxed seven defect structures with PBEsol, and then, with r²SCAN, the best at each charge that the defect held. A relaxation stops, often at its first step in the second functional, once it is predicted to gain under 4 meV more in the first or 8 meV in the second, and that gain is counted. One that runs out of steps may have up to 50 meV left. The size correction (after Kumagai and Oba) uses a static permittivity of 28 to 43 by axis. Of three sites it is on the one that is lowest at a charge of +2, by 0.25 and 0.27 eV in PBEsol. Its other charges were started only there, and on another site its levels may differ. Of the four sites that O has, only three were calculated.", "VASP then ran DD-RSH-CAM on three of the defect's structures and on the perfect cell, with the atoms held. Those are the states that were stable in r²SCAN or might become so, and the hybrid hasn't tested any other charge. The valence-band top is the perfect cell's highest level, moved by r²SCAN's step from its k-point to the true top, and the gap of 5.3 eV is DD-RSH-CAM's by our DFT code. DD-RSH-CAM's share of exact exchange falls from 100% at short range to 27% at long range, which is the inverse of the crystal's electronic permittivity, and is half way between at 0.4 Å.", "As the Fermi level rises through the gap, the defect's charge goes from +2 to +1, then 0. (+2/+1) lies 3.23 eV above the valence-band top and 2.09 eV below the conduction-band bottom. (+1/0) lies 4.73 eV above the valence-band top and 0.59 eV below the conduction-band bottom. No negative state was found to be stable in the gap.", "Counting from the valence-band top, the study from r²SCAN's energies, in HSE06's gap of 3.9 eV, has (+2/+1) at 2.31 eV; (+1/0) at 3.75 eV. That puts (+2/+1) 1.54 eV and (+1/0) 0.11 eV below HSE06's conduction-band bottom.", "At a charge of +2, its 4 nearest Ba (at first 2.67 to 2.71 Å away) move about 0.15 Å outwards, and its 2 nearest Sr (at first 2.67 Å away) move about 0.25 Å outwards. At a charge of +1, with one unpaired electron and 75% of the atoms' spin on four Ba and two Sr, its 4 nearest Ba (at first 2.67 to 2.71 Å away) move about 0.1 Å outwards, and its 2 nearest Sr (at first 2.67 Å away) move about 0.2 Å outwards. At a charge of 0, its 4 nearest Ba (at first 2.67 to 2.71 Å away) move about 0.05 Å outwards, and its 2 nearest Sr (at first 2.67 Å away) move about 0.15 Å outwards.", "No run was made at a negative charge, since the search stops where PBEsol shows no level of the defect's own for more electrons, so such a state isn't ruled out."]}, "run_times": {"this_property": ["Our DFT code, r²SCAN DFPT permittivity and Born charges with their ground state (14 atoms, 49 k-points, further k-points of its own for the field's response): 28 s on 4 vCPUs (AMD EPYC 9R45).", "Our DFT code, RPA@r²SCAN dielectric matrix at one q-point with its ground state (14 atoms, 9 k-points, 1,109 empty bands, 150 eV screening cutoff): 22 s on 16 vCPUs (AMD EPYC).", "Our DFT code, DD-RSH-CAM single point (14 atoms, 49 k-points): 76 s on 16 vCPUs (AMD EPYC).", "Our DFT code, DD-RSH-CAM's screened stand-in single point with band energies (14 atoms, 49 k-points, bands at 3 k-points): 3.2 min on 16 vCPUs (Intel Xeon).", "Our DFT code, r²SCAN single point (14 atoms, 48 k-points): 7 s on 4 vCPUs (Intel Xeon 6975P-C).", "Our DFT code, HSE06 single point with band energies (14 atoms, 49 k-points, bands at 3 k-points): 86 s on 16 vCPUs (AMD EPYC).", "Our DFT code, r²SCAN single point with band energies (14 atoms, 120 k-points, bands at 4 k-points): 12 s on 4 vCPUs (Intel Xeon 6975P-C).", "Our DFT code, r²SCAN DFPT Γ-point phonons, permittivity and Born charges with their ground state (14 atoms, 49 k-points, further k-points of its own for the field's response): 91 s on 4 vCPUs (Intel Xeon 6975P-C).", "pydefect, finite-size charge corrections, 9 runs: 2 to 4 s each on 4 vCPUs, summing to 28 s.", "Its runs, timed or not, include those on the perfect crystal, and the semilocal search for the defect's structures."]}}